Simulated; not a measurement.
{"formula": "Mg2VWO6", "space_group": "P1", "property": "band gap", "method": {"name": "HSE06, without phonons or spin–orbit coupling", "program": "dft", "known_error": "In our tests on 44 magnetic insulators of 3d metals, HSE06 missed the measured gap, mostly an edge of absorption, by 0.7 eV on average, and was usually too wide."}, "notes": ["Those differ slightly, which adds to the error of any difference between the runs, and can by itself fail a check.", "The least direct gap is taken within one spin.", "Spin–orbit coupling, which is left out, may change this gap.", "An atomic sphere holds only a third to three quarters of a 4d or 5d ion's spin.", "Coordinates of k are in the reciprocal axes of the conventional cell.", "The remaining notes are on the crystal's structure and ground state.", "The gap in r²SCAN+U may be too narrow, but a U on Mo or W can also open a gap in a crystal that is really a metal.", "The magnetic orders were compared without spin–orbit coupling, which is strong on W, and can change which is lowest.", "r²SCAN+U can choose the wrong magnetic order, or give one to a crystal that really has none."], "caution": "Some of these results are doubtful; see the notes after them.", "structure": {"cell": {"a": 5.094, "b": 5.126, "c": 5.463, "alpha": 62.51, "beta": 62.38, "gamma": 60.82}, "sites": [["Mg", "1a", 0, 0, 0], ["Mg", "1a", 0.4942, 0.5106, 0.5013], ["V", "1a", 0.7064, 0.7073, 0.8776], ["W", "1a", 0.205, 0.2076, 0.3819], ["O", "1a", 0.0894, 0.8222, 0.6691], ["O", "1a", 0.3187, 0.5929, 0.1675], ["O", "1a", 0.4147, 0.1024, 0.6558], ["O", "1a", 0.5873, 0.9261, 0.171], ["O", "1a", 0.816, 0.4286, 0.6691], ["O", "1a", 0.9432, 0.3134, 0.1715]], "relaxed_in": "r²SCAN+U (U = 1 eV on V and 3 eV on W)", "starting_structure": "a calculated one from the Materials Project"}, "values": {"band_gap_eV": 1.15, "gap_type": "indirect", "valence_top_at": "zone-boundary point k = (0, 0, 0.5)", "conduction_bottom_at": "zone-boundary point k = (0.5, 0.5, 0)", "least_direct_gap_eV": 1.27, "least_direct_gap_at": "zone-boundary point k = (0.5, 0.5, 0)", "band_gap_with_spin_orbit_eV": null, "sizes_of_the_largest_moments_within_atomic_spheres_μB": {"V": 1.55, "W": 0.41}}, "ground_state": {"method": "r²SCAN+U", "program": "dft", "energy_above_hull_meV_per_atom": 63, "band_gap_eV": 0.89, "band_gap_with_spin_orbit_eV": 0.92, "magnetic_order": "ferromagnetic"}, "notes_on_the_results": {"notes": ["Both edges belong to the majority spin.", "HSE06 can hold up moments and open a false gap in a compound of a 4d or 5d metal that is really a metal, as many ruthenates and molybdates are.", "HSE06 with spin–orbit coupling isn't set up here for magnets. The change that the coupling makes in r²SCAN+U would leave a gap of 1.18 eV, but what it does to this partly filled shell there needn't hold in HSE06.", "The remaining notes are on the crystal's structure and ground state.", "The lowest calculated mixture of competing phases rests on the fitted energy of W, with which that metal's compounds are usually off by 0.1 eV for each of its atoms, and seldom by over 0.3. Alloys and other metal-rich compounds of W are left out in r²SCAN+U, and one of them might lower the mixture."]}, "run_times": {"this_property": ["HSE06 single point with band energies (10 atoms, 4×4×4 k-mesh, bands at 2 k-points, spin-polarised): 40 s on 16 vCPUs (AMD EPYC).", "PBEsol+U single point, 2 runs (10 atoms, 3×3×3 k-mesh, spin-polarised): 4 to 6 s each on 4 vCPUs.", "PBEsol+U search for the lowest filling of the orbitals (10 atoms, 3×3×3 k-mesh, spin-polarised, light settings): 79 s on 4 vCPUs (Intel Xeon Platinum 8488C).", "HSE06 single point with band energies (10 atoms, 4×4×4 k-mesh, bands at 2 k-points, spin-polarised): 2.0 min on 16 vCPUs (Intel Xeon).", "Together these used 48 vCPU-minutes."]}}